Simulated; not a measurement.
{"formula": "LaFe4Ga8", "space_group": "I4/mmm", "property": "magnetocrystalline anisotropy and orbital moments", "method": {"name": "r²SCAN with spin–orbit coupling, in the projected form, by second variation, summed by tetrahedra, without the spins' canting", "program": "dft", "known_error": "On 20 ferromagnetic metals in our tests, given their measured structures and orders, it had the measured easy direction for 16 and the anisotropy constant within a factor of two for 10, but another order can reverse its sign. r²SCAN has no unique form for spins that can tilt. On 60 random magnets with small cells, in the DFT code but with smearing, older PAW data and coarser k-meshes, the spin–orbit part in its multicollinear form, which we trust less, differed from the projected form's by a median of 21%, and had the other sign for 6."}, "notes": ["The anisotropy is for 0 K, and includes the dipolar energy. We haven't tested the orbital moments against measurements.", "An element's sites are numbered as they come in the structure.", "The remaining notes are on the crystal's structure and ground state.", "r²SCAN puts the magnetic metals Cr, Fe and Co too low in energy beside many of their compounds, so one that has been made can seem unstable, most of all where that element is among its competing phases.", "r²SCAN can give a metal moments that are too large, or that the real one lacks, and can choose the wrong order."], "caution": "The crystal's structure or ground state is in some doubt; see the notes after the results.", "structure": {"cell": {"a": 8.884, "c": 5.072}, "sites": [["La", "2a", 0, 0, 0], ["Fe", "8f", 0.25, 0.25, 0.25], ["Ga", "8i", 0.3449, 0, 0], ["Ga", "8j", 0.2649, 0.5, 0]], "relaxed_in": "r²SCAN", "starting_structure": "a calculated one from the Alexandria database"}, "values": {"anisotropy_constant_MJ_per_m3": 0.5, "anisotropy_energy_meV_per_magnetic_atom": 0.16, "easy_axis": "c", "hard_axis": "a", "direction_is_clear_of_the_k_point_error": true, "orbital_moments_μB": {"spins along c": {"Fe": 0.074, "Ga1": 0.0, "Ga2": -0.001}, "spins along b": {"Fe": 0.061, "Ga1": -0.003, "Ga2": -0.004}}}, "ground_state": {"method": "r²SCAN", "program": "dft", "energy_above_hull_meV_per_atom": 52, "magnetic_order": "antiferromagnetic"}, "notes_on_the_results": {"notes": ["In the calculated order, spins are parallel out to 2.54 Å, and opposed in half of the Fe–Fe pairs at 4.44 Å and in none at 5.07 Å. The real crystal's pattern can be another.", "Spin–orbit coupling is added to the collinear state by second variation. In r²SCAN the spin moments within atomic spheres are Fe ±2.40; Ga1 ±0.05 and 0.00; Ga2 ±0.04 and 0.00 μB.", "The easiest direction is c. Spins along b cost 0.157 meV per magnetic atom more, and along a, the hardest, 0.256. The barrier between the first two is K = 0.50 MJ/m³, to within about 0.01 from the k-points and how they are summed. The order has less symmetry than the crystal, and these directions are for one of its domains.", "In meV per magnetic atom, the energy along b less that along c is made of +0.072 from spin–orbit coupling in second variation with smearing, +0.004 from removing the smearing and +0.080 from the dipolar fields between the atoms (without a sample's shape). Half the change in each element's spin–orbit energy is La +0.036, Fe −0.008, Ga +0.046. That splits what two elements cause together equally between them, and would add up to the first part if second order were exact.", "Orbital moments are means over a site's atoms, projected on orthogonalised (Löwdin) atomic orbitals, in second variation, and positive where parallel to the atom's spin.", "The dipolar part is summed over the spin density of the run without spin–orbit coupling. It leaves out each atom's field on itself, taking an atom to be all the points that lie nearest to it. With touching spheres as the atoms, it would be +0.079 meV per magnetic atom, in place of +0.080.", "In its projected form, r²SCAN sees the spin density only along the direction that is being tested, so a tilt of the spins away from that direction has no exchange field. Symmetry lets the spins cant when they lie along some of these directions. The projected form leaves out the energy of that canting, which can exceed the whole anisotropy, and reverse its sign.", "The finest k-mesh has 864 points. The directions' energies are summed on it by tetrahedra, which have no smearing but converge more slowly with the k-mesh. The density, the spin and orbital moments and the elements' shares have a Gaussian smearing of 0.1 eV. The PAW data and the cutoff, of 561 eV, are the defaults of the DFT code.", "The remaining notes are on the crystal's structure and ground state.", "In its magnetic order, a distortion strains the crystal by up to 0.3% and shifts atoms by up to 0.02 Å, which is averaged out in the structure that is given."]}, "run_times": {"this_property": ["r²SCAN single point (26 atoms, 108 k-points, spin-polarised): 31 s on 8 vCPUs (Intel Xeon).", "NumPy and SciPy, dipolar sum over the spin density: 9 s on 8 vCPUs (Intel Xeon).", "r²SCAN single point with force-theorem magnetic anisotropy, continued from the converged state (26 atoms, 108 k-points, 864-point k-mesh for the non-self-consistent bands, spin-polarised): 8.0 min on 8 vCPUs (Intel Xeon).", "Together these used 69 vCPU-minutes."]}}